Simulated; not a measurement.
{"formula": "MgAl2O4", "space_group": "Fd-3m", "property": "point defect", "of": {"defect": "Be on Al's site"}, "method": {"name": "r²SCAN supercell at one k-point, searched from several starting structures in PBEsol, corrected for its size, and set against HSE06's band edges, with the energies of the states that are stable or nearly so from a larger supercell of 182 atoms", "program": "VASP 6.6.1, with our DFT code for the band edges and the permittivity, and pydefect 0.10.1 for the correction", "known_error": "Twenty-four acceptors' levels were 0.26 eV from measured ones on average, and mostly too deep, and localised holes were up to 0.8 eV too deep; formation energies were 0.5 eV off for Schottky and Frenkel pairs, nearly all in halides, and a like calculation of neutral oxygen vacancies was 0.8 eV off; those tests had no larger supercell, with which 21 acceptors' error fell from 0.22 to 0.16 eV."}, "notes": ["The remaining notes are on the crystal's structure and ground state.", "The gap in r²SCAN is typically 20 to 30% too narrow, by our tests."], "caution": "Some of these results are doubtful; see the notes after them.", "values": {"host_band_gap_eV": 7.18, "stable_charges": null, "transition_levels": [{"charges": "+3/+2", "above_valence_band_eV": 0.14, "below_conduction_band_eV": 7.04}, {"charges": "+2/+1", "above_valence_band_eV": null, "below_conduction_band_eV": null}, {"charges": "+1/0", "above_valence_band_eV": null, "below_conduction_band_eV": null}, {"charges": "0/-1", "above_valence_band_eV": 2.33, "below_conduction_band_eV": 4.84, "kind": "hole localised at the defect"}], "formation_energy_with_fermi_level_at_valence_band_top_eV": {"+3": 1.65, "+2": 1.79, "+1": null, "0": 2.63, "-1": 4.96}, "formation_energy_with_fermi_level_in_mid_gap_eV": 1.37, "growth_for_these_energies": {"favours_the_defect": "most", "chemical_potentials_from_elements_at_0_K_eV": {"Be": -4.86, "Al": -6.77}, "in_equilibrium_with": ["O₂ gas at 1000 K and 1 bar", "solid MgO from the Materials Project", "solid BeO from the Materials Project"]}, "unpaired_electrons": {"+3": 0, "+2": 1, "+1": 0, "0": 1, "-1": 0}, "capture_of_a_carrier": {"charge_before": 0, "captures": "electron", "zero_phonon_line_eV": 4.84, "relaxation_energy_eV": 1.35, "mean_phonon_energy_meV": 77, "huang_rhys_factor": 17.5, "classical_barrier_to_nonradiative_capture_eV": 2.26, "emission_peak_if_radiative_eV": 3.49, "emission_width_at_300_K_eV": 0.8}}, "structure": {"origin_choice": 2, "cell": {"a": 8.085}, "sites": [["Mg", "8a", 0.125, 0.125, 0.125], ["Al", "16d", 0.5, 0.5, 0.5], ["O", "32e", 0.2636, 0.2636, 0.2636]], "relaxed_in": "r²SCAN", "starting_structure": "a measured one from the Crystallography Open Database"}, "ground_state": {"method": "r²SCAN", "program": "our DFT code", "energy_above_hull_meV_per_atom": 0, "magnetic_order": "none"}, "notes_on_the_results": {"notes": ["Charges from +3 to −1 were calculated, in a supercell of 84 atoms whose images lie 9.9 Å apart. There, at one mean-value k-point, away from Γ, VASP relaxed 23 defect structures with PBEsol, and then, with r²SCAN, the best at each charge that the defect held. A relaxation stops, often at its first step in the second functional, once it is predicted to gain under 4 meV more in the first or 8 meV in the second, and that gain is counted. One that runs out of steps may have up to 50 meV left. The size correction (after Kumagai and Oba) uses a static permittivity of 7.9.", "Aligned by the mean electrostatic potential, HSE06's valence-band top lies 0.86 eV below r²SCAN's, and its conduction-band bottom 0.11 eV above r²SCAN's, whose gap is 6.20 eV with the supercell's settings. Unless it is said below, a deep level stays put while those edges move, so its depth changes by that edge's shift.", "With r²SCAN, VASP also relaxed the states that are stable or nearly so in a larger supercell, of 182 atoms whose images lie 12.8 Å apart, and corrected them likewise. That changed their energies by −0.30 eV at +3, −0.05 eV at +2, +0.02 eV at +1, +0.01 eV at 0 with the hole trapped and −0.02 eV at −1. The results include those changes, while the structures, the relaxation that follows a capture and any other state's energy are the first cell's. Counting from the valence-band top, the first cell alone gave (+2/0) unsettled at 0.39 eV; (0/−1) at 2.36 eV.", "The charges' crossing (+2/−1) lies 1.06 eV above the valence-band top. At the level (0/−1) the hole is localised on a single O (one with 2 Al, 1 Be and 1 Mg neighbours). Its energy is taken from the orbital that it empties, in the distorted cell with that orbital filled, since r²SCAN would spread it out, and moves with the valence-band top from r²SCAN to HSE06.", "At a charge of −1, it has 6 O at 1.88 to 1.94 Å, where Al had 6 O at 1.92 Å. At a charge of +2, with one unpaired electron and 81% of the atoms' spin on two O, it has 4 O at 1.62 to 1.66 Å, where Al had 6 O at 1.92 Å, and lies 0.6 Å off the site, and one O atom has moved 1.3 Å towards the defect's site. At a charge of +3, it has 4 O at 1.60 to 1.69 Å, where Al had 6 O at 1.92 Å, and lies 0.8 Å off the site, and one O atom has moved 1.6 Å towards the defect's site. At a charge of 0 the defect has the localised hole. 79% of its orbital is on one O. The O's bond to Be, of 1.88 Å, lengthens by 0.66 Å, its 2 bonds to Al, of 1.88 Å, lengthen by 0.05 Å, and its bond to Mg, of 1.92 Å, lengthens by 0.05 Å. The O moves 0.37 Å relative to those neighbours.", "At a charge of 0 the defect can capture an electron from the conduction-band bottom, which frees 4.84 eV. The atoms then move, by 2.1 amu^½ Å in mass-weighted distance, and give 1.35 eV to phonons, so the emission peaks at 3.49 eV. Of that relaxation, 0.45 eV is the correction for the cell's size, mostly for the ions' polarisation beyond it. The motion and its forces are only those within the cell. By the forces that set off that motion, the phonons' mean energy is 77 meV, and so the Huang–Rhys factor is 17. That makes the band 0.76 eV wide at half its height in the cold, and 0.80 eV at 300 K. The two states' parabolas cross 2.3 eV up, which is the classical barrier to capture without light. Any error in HSE06's gap passes into these energies. Stiff modes rule the phonons' mean energy, so the Huang–Rhys factor is a lower bound. In our tests in GaN, this method's emission peaks were 0.15 to 0.9 eV too low.", "That near the valence-band top, and at so high a charge, (+3/+2) may not lie in the gap at all, given the error of the correction for the cell's size.", "The closed shell at a charge of +1 came out unstable beside a stable open one, from whose structure it wasn't started. So a lower form or spin of it may have been missed, and its energy and levels aren't settled. By this method a hole also traps itself in the perfect crystal, by 0.67 eV, so no more than the rest of its depth binds it to the defect.", "These numbers aren't settled, and are only for information. The charges that came out stable are +3, +2, 0 and −1. With the Fermi level at the valence-band top, the formation energy came out at 2.69 eV at a charge of +1. Counted from the valence-band top, the runs put the level (+2/0) at 0.42 eV.", "O₂ is taken as no richer than at 1000 K and 1 bar, and all else is at 0 K. With the Fermi level less than 2.21 eV below the conduction-band bottom its energy is below zero, so it would form until it had pushed the Fermi level back.", "The size correction reaches 2.0 eV in the first supercell, so the energy at a charge of +3 is less sure. The level (+3/+2) lies inside r²SCAN's own valence band, and would leave the gap if it moved with that edge to HSE06's. By this method, the last hole at a charge of +3 is bound hardly more deeply, if at all, than one that traps itself in the perfect crystal, which gains 0.67 eV with its self-interaction avoided. So it may belong or pass to the host, and that charge may not be stable. Its structure at a charge of +1 isn't described here, and may differ by bonds that are broken or made. This Be has no valence electron left to give once the defect's charge is −1, so at +3 the further holes are on the host's atoms, some of which may have formed a new bond. Only the nearest neighbours are listed, so longer bonds may be left out. HSE06 often makes so wide a gap too narrow, by a few tenths of an eV or, in the widest, by over 2 eV, so levels may lie further from one edge or both than is given, and one just inside the true gap may be missed. The edges' error also passes into the formation energies of charged states, and of those with a shallow or localised carrier."]}, "run_times": {"this_property": ["Our DFT code, r²SCAN single point (14 atoms, 4×4×4 k-mesh): 5 s on 4 vCPUs (AMD EPYC).", "Our DFT code, HSE06 single point with band energies (14 atoms, 4×4×4 k-mesh, bands at 1 k-point): 14 s on 16 vCPUs (AMD EPYC).", "Our DFT code, r²SCAN single point with band energies (14 atoms, 5×5×5 k-mesh, bands at 4 k-points): 4 s on 4 vCPUs (AMD EPYC).", "Our DFT code, r²SCAN DFPT Γ-point phonons, permittivity and Born charges with their ground state (14 atoms, 4×4×4 k-mesh, 4×4×4 k-mesh for the density and further k-points of its own for the field's response): 30 s on 4 vCPUs (AMD EPYC).", "pydefect, finite-size charge corrections, 33 runs: 2 to 5 s each on 4 vCPUs (AMD EPYC), summing to 97 s.", "Its runs, timed or not, include those on the perfect crystal, and any on an element, but not those behind its hull of competing phases."]}}